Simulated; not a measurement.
{"formula": "CsLi2(OH)3", "space_group": "P2_1/m", "property": "phonon spectrum", "method": {"name": "harmonic phonons by finite displacements in r²SCAN", "program": "The DFT code for the forces and phonopy 4.13 for the interpolation, with our own scripts for the force constants and sums", "known_error": "In our tests of r²SCAN on insulators without moments, the highest optical frequency at Γ, without any longitudinal shift, was typically 1.3% from the measured one (91 crystals) and the entropy at 298 K 1.2% (62), with nine in ten within about 6 and 4%, but one soft polar mode was 30% too low."}, "notes": ["The force constants are from frozen waves at 8 distinct wavevectors, on a superlattice that is at least 10 Å across.", "The LO–TO splitting is from Born charges and ε∞ found by perturbation theory with r²SCAN.", "The sums over the modes are given whether or not the crystal survives to each temperature, and leave out anharmonicity and thermal expansion.", "An instability between the calculated wavevectors could be missed, as could a weak one to a uniform strain.", "The Debye temperature is that of a Debye spectrum with the same mean frequency, and can lie far from the usual one, which rests on the sound waves.", "The dispersion's lines are in the reciprocal axes of the conventional cell, and run from Γ up to the wave that doubles the primitive cell. A point with * is interpolated, which is least sure for the lowest branches, and can make a real mode imaginary. At ζ = 0 the longitudinal modes have their shift for that direction.", "Wavevectors q are in the reciprocal axes of the conventional cell.", "The remaining notes are on the crystal's structure and ground state.", "The gap in r²SCAN is typically 20 to 30% too narrow, by our tests."], "caution": "The crystal's structure or ground state is in some doubt; see the notes after the results.", "structure": {"cell": {"a": 6.353, "b": 5.291, "c": 6.32, "beta": 106.17}, "sites": [["Cs", "2e", 0.2253, 0.25, 0.3436], ["Li", "4f", 0.3155, 0.5036, 0.8497], ["O", "2e", 0.0906, 0.25, 0.8163], ["O", "2e", 0.5705, 0.25, 0.9022], ["O", "2e", 0.712, 0.25, 0.3818], ["H", "2e", -0.0314, 0.25, 0.878], ["H", "2e", 0.6157, 0.25, 0.7692], ["H", "2e", 0.8409, 0.25, 0.5067]], "relaxed_in": "r²SCAN", "starting_structure": "a measured one from the Crystallography Open Database"}, "values": {"has_imaginary_modes": false, "highest_frequency_cm-1": 3822, "optical_frequencies_at_gamma_cm-1": [55, 61, 62, 99, 104, 112, 124, 151, 156, 186, 196, 197, 226, 238, 251, 263, 264, 301, 304, 305, 318, 319, 322, 366, 377, 423, 443, 448, 455, 478, 505, 521, 533, 535, 587, 594, 595, 673, 674, 675, 676, 807, 825, 832, 840, 3677, 3681, 3798, 3800, 3820, 3822], "frequencies_at_zone_boundary_cm-1": {"q = (0, 0, 1/2)": [42, 44, 48, 61, 62, 74, 81, 100, 113, 141, 151, 160, 172, 204, 212, 228, 234, 254, 257, 269, 286, 303, 304, 318, 320, 330, 375, 379, 444, 446, 450, 454, 474, 506, 528, 546, 572, 591, 605, 619, 669, 675, 675, 683, 808, 821, 831, 841, 3678, 3684, 3798, 3800, 3821, 3822], "q = (1/2, 0, 1/2)": [44, 53, 57, 60, 67, 76, 86, 106, 109, 118, 149, 173, 186, 210, 218, 226, 230, 248, 266, 267, 294, 303, 310, 320, 325, 328, 378, 388, 427, 442, 451, 457, 500, 520, 524, 544, 565, 565, 580, 599, 661, 669, 695, 700, 805, 817, 821, 833, 3677, 3681, 3799, 3799, 3820, 3822], "q = (1/2, 0, 0)": [48, 48, 51, 53, 64, 69, 103, 104, 121, 128, 148, 153, 188, 211, 223, 229, 232, 255, 260, 270, 282, 295, 310, 321, 325, 333, 378, 389, 441, 449, 456, 464, 499, 500, 527, 550, 560, 574, 580, 614, 668, 670, 673, 695, 805, 812, 832, 838, 3677, 3683, 3798, 3800, 3820, 3821], "q = (0, 1/2, 0)": [50, 50, 54, 54, 81, 81, 128, 128, 138, 138, 155, 155, 172, 172, 211, 211, 215, 215, 259, 259, 303, 303, 320, 320, 350, 350, 383, 383, 419, 419, 488, 488, 496, 496, 522, 522, 556, 556, 594, 594, 670, 670, 701, 701, 808, 808, 864, 864, 3678, 3678, 3799, 3799, 3821, 3821], "q = (0, 1/2, 1/2)": [50, 50, 57, 57, 76, 76, 121, 121, 142, 142, 154, 154, 159, 159, 212, 212, 225, 225, 258, 258, 302, 302, 325, 325, 353, 353, 387, 387, 420, 420, 482, 482, 503, 503, 534, 534, 537, 537, 596, 596, 665, 665, 704, 704, 809, 809, 853, 853, 3679, 3679, 3799, 3799, 3821, 3821], "q = (1/2, 1/2, 1/2)": [53, 53, 60, 60, 73, 73, 124, 124, 140, 140, 154, 154, 177, 177, 212, 212, 218, 218, 271, 271, 302, 302, 322, 322, 366, 366, 385, 385, 415, 415, 491, 491, 509, 509, 522, 522, 531, 531, 578, 578, 662, 662, 712, 712, 806, 806, 842, 842, 3678, 3678, 3799, 3799, 3820, 3820], "q = (1/2, 1/2, 0)": [56, 56, 58, 58, 79, 79, 129, 129, 148, 148, 157, 157, 166, 166, 209, 209, 223, 223, 258, 258, 306, 306, 318, 318, 366, 366, 392, 392, 416, 416, 491, 491, 509, 509, 520, 520, 530, 530, 585, 585, 664, 664, 709, 709, 805, 805, 850, 850, 3679, 3679, 3799, 3799, 3820, 3820]}, "dispersion_cm-1": {"(ζ, 0, 0)": {"ζ = 0": [0, 0, 0, 55, 61, 62, 104, 112, 124, 125, 151, 160, 186, 196, 206, 226, 238, 251, 263, 264, 301, 304, 306, 318, 319, 322, 366, 377, 443, 448, 455, 473, 505, 521, 526, 535, 546, 594, 595, 598, 673, 675, 676, 688, 807, 825, 832, 848, 3677, 3684, 3798, 3800, 3820, 3822], "ζ = 1/4*": [29, 30, 46, 56, 60, 64, 105, 108, 121, 128, 151, 152, 189, 202, 216, 226, 235, 253, 262, 265, 295, 297, 307, 320, 321, 328, 378, 378, 442, 448, 456, 469, 502, 507, 528, 540, 555, 583, 587, 607, 669, 672, 681, 689, 806, 818, 832, 843, 3677, 3684, 3798, 3800, 3820, 3822], "ζ = 1/2": [48, 48, 51, 53, 64, 69, 103, 104, 121, 128, 148, 153, 188, 211, 223, 229, 232, 255, 260, 270, 282, 295, 310, 321, 325, 333, 378, 389, 441, 449, 456, 464, 499, 500, 527, 550, 560, 574, 580, 614, 668, 670, 673, 695, 805, 812, 832, 838, 3677, 3683, 3798, 3800, 3820, 3821]}, "(0, ζ, 0)": {"ζ = 0": [0, 0, 0, 55, 61, 62, 99, 104, 124, 138, 151, 156, 186, 196, 197, 226, 241, 251, 263, 264, 301, 304, 305, 319, 322, 329, 366, 379, 423, 443, 455, 478, 501, 521, 533, 535, 539, 587, 594, 595, 673, 674, 676, 705, 825, 832, 840, 853, 3677, 3681, 3798, 3800, 3820, 3822], "ζ = 1/4*": [33, 36, 55, 59, 64, 71, 105, 110, 127, 157, 160, 161, 177, 183, 193, 197, 230, 252, 258, 267, 291, 306, 307, 327, 335, 348, 361, 391, 411, 443, 464, 480, 509, 511, 517, 528, 548, 576, 594, 594, 671, 672, 688, 705, 814, 819, 852, 862, 3677, 3680, 3798, 3799, 3820, 3821], "ζ = 1/2": [50, 50, 54, 54, 81, 81, 128, 128, 138, 138, 155, 155, 172, 172, 211, 211, 215, 215, 259, 259, 303, 303, 320, 320, 350, 350, 383, 383, 419, 419, 488, 488, 496, 496, 522, 522, 556, 556, 594, 594, 670, 670, 701, 701, 808, 808, 864, 864, 3678, 3678, 3799, 3799, 3821, 3821]}, "(0, 0, ζ)": {"ζ = 0": [0, 0, 0, 55, 61, 62, 99, 112, 123, 124, 151, 186, 192, 196, 197, 226, 238, 251, 263, 264, 301, 304, 306, 318, 319, 325, 366, 377, 443, 443, 448, 455, 490, 505, 521, 535, 586, 594, 595, 628, 673, 675, 676, 677, 807, 825, 832, 842, 3677, 3685, 3798, 3800, 3820, 3822], "ζ = 1/4*": [22, 32, 47, 55, 61, 63, 94, 107, 112, 130, 151, 175, 179, 201, 210, 225, 236, 252, 261, 265, 297, 303, 304, 318, 319, 327, 371, 378, 444, 445, 449, 455, 482, 505, 526, 539, 580, 592, 600, 623, 671, 674, 677, 681, 808, 823, 832, 842, 3677, 3685, 3798, 3800, 3820, 3822], "ζ = 1/2": [42, 44, 48, 61, 62, 74, 81, 100, 113, 141, 151, 160, 172, 204, 212, 228, 234, 254, 257, 269, 286, 303, 304, 318, 320, 330, 375, 379, 444, 446, 450, 454, 474, 506, 528, 546, 572, 591, 605, 619, 669, 675, 675, 683, 808, 821, 831, 841, 3678, 3684, 3798, 3800, 3821, 3822]}}, "density_of_states": {"bin_width_cm-1": 200, "percent_of_modes": [26, 25, 22, 8, 7, 0, 0, 0, 0, 0, 0, 0, 0, 0, 0, 0, 0, 0, 7, 4]}, "mean_frequency_cm-1": 748, "mean_frequency_by_element_cm-1": {"Cs": 66, "Li": 424, "O": 313, "H": 1628}, "debye_temperature_of_the_mean_frequency_K": 1436, "widest_gap_cm-1": 2812, "branch_groups": [{"branches": 40, "range_cm-1": [0, 628], "kinetic_energy_percent": {"O": 44, "Li": 29, "Cs": 15, "H": 12}}, {"branches": 4, "range_cm-1": [654, 713], "kinetic_energy_percent": {"H": 91}}, {"branches": 4, "range_cm-1": [802, 865], "kinetic_energy_percent": {"H": 97}}, {"branches": 2, "range_cm-1": [3677, 3687], "kinetic_energy_percent": {"H": 94}}, {"branches": 2, "range_cm-1": [3798, 3801], "kinetic_energy_percent": {"H": 94}}, {"branches": 2, "range_cm-1": [3820, 3822], "kinetic_energy_percent": {"H": 94}}], "zero_point_energy_meV_per_atom": 139.2, "vibrational_free_energy_meV_per_atom": {"50 K": 139, "100 K": 137, "200 K": 127, "298 K": 111, "600 K": 30, "1000 K": -125}, "vibrational_entropy_J_per_K_mol_atoms": {"50 K": 2.1, "100 K": 5.8, "200 K": 12.8, "298 K": 18.7, "600 K": 31.8, "1000 K": 42.6}, "isochoric_heat_capacity_J_per_K_mol_atoms": {"50 K": 3.5, "100 K": 7.3, "200 K": 13.1, "298 K": 16.5, "600 K": 20.4, "1000 K": 21.8}, "isochoric_specific_heat_at_298_K_J_per_g_K": 0.752, "mean_on_site_force_constant_N_per_m": {"Cs": 47, "Li": 80, "O": 334, "H": 282}, "rms_displacement_along_one_axis_at_298_K_Å": {"Cs": 0.135, "Li": 0.131, "O": 0.135, "H": 0.187}, "rms_displacement_along_one_axis_at_0_K_Å": {"Cs": 0.047, "Li": 0.084, "O": 0.073, "H": 0.147}, "rms_displacement_by_axis_at_298_K_Å": {"Cs": {"a": 0.141, "b": 0.123, "c": 0.14}, "Li": {"a": 0.138, "b": 0.117, "c": 0.141}, "O": {"a": 0.141, "b": 0.12, "c": 0.148}, "H": {"a": 0.175, "b": 0.199, "c": 0.181}}}, "ground_state": {"method": "r²SCAN", "program": "dft", "energy_above_hull_meV_per_atom": 0, "magnetic_order": "none"}, "notes_on_the_results": {"notes": ["The optical frequencies at Γ are without the shift of the longitudinal modes, which takes none above the highest.", "The zone's boundary is listed only where a wave doubles the cell. The softest mode there has 90% of its kinetic energy on Cs, and moves the atoms mostly along a. Cs moves furthest.", "The remaining notes are on the crystal's structure and ground state.", "Learned potentials relaxed some other structures of this formula and put them higher, and DFT didn't calculate them, so one may still be lower."]}, "run_times": {"this_property": ["r²SCAN single point, 35 runs (18 atoms, 64 k-points): 10 to 22 s each on 4 vCPUs (AMD EPYC), summing to 9.0 min.", "r²SCAN single point, 107 runs (36 atoms, 32 k-points): 9 to 15 s each on 16 vCPUs (AMD EPYC), summing to 19 min.", "r²SCAN DFPT permittivity and Born charges with their ground state (18 atoms, 54 k-points, further k-points of its own for the field's response): 11 s on 16 vCPUs (AMD EPYC).", "phonopy, phonon spectrum and thermal properties from given force constants (18 atoms): 14 s on 4 vCPUs (Intel Xeon).", "phonopy, phonon density of states from given force constants (18 atoms): 5 s on 4 vCPUs (Intel Xeon).", "phonopy, phonon dispersion from given force constants (18 atoms): 2 s on 4 vCPUs (Intel Xeon).", "Together these used 5.8 vCPU-hours."]}}